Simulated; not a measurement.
{"molecule": "ReO2Cl", "what": "How chlorodioxorhenium ionises, takes up an electron and breaks into ions, in the gas", "formula": "ClO2Re", "about": "Each species is calculated as one molecule in vacuum, in its lowest form found. Molecules are chosen to fill series, and some have never been made.", "series": ["The ions of MO2Cl, in the gas", "The ions of ReO2X, in the gas", "The ions of ReOₙCl, in the gas", "The ions of ReO2Clₙ, in the gas", "Ions by the loss of O from MO2Cl, in the gas", "Ions by the loss of O from ReO2X, in the gas", "Ions by the loss of O from ReOₙCl, in the gas", "Ions by the loss of O from ReO2Clₙ, in the gas", "Ions by the loss of Cl from MO2Cl, in the gas", "Ions by the loss of X from ReO2X, in the gas", "Ions by the loss of Cl from ReOₙCl, in the gas", "Ions by the loss of Cl from ReO2Clₙ, in the gas"], "method": {"program": "PySCF 2.15.1, with density fitting. Our own code converges most of its orbitals, by direct minimisation, moves the atoms, and does some of its sums in a faster order.", "structures": "Relaxed in ωB97X-D3(BJ) and def2-TZVP (def2-SVP on C and H past 12 atoms), with core potentials beyond Kr, and with diffuse s and p functions for an anion. Differences of its forces gave the harmonic vibrations. Hirshfeld's charges and spins rest on spherical, spin-restricted Hartree–Fock atoms in their ground configurations, with fractional fillings.", "search": "A neutral's shapes, conformers and spins were searched with the learned potential OrbMol-v2, and then with DFT. Each ion was relaxed in its likely spins, first in def2-SVP, from the neutral's structure, from forms that the potential proposed and, with up to 8 atoms, from stretched and bent ones. It's the lowest form that any start reached, even if its bonds changed. Other isomers weren't searched for, and may lie lower.", "energies": "Differences of single points on those structures, with all electrons and scalar relativity (X2C), in x2c-TZVPPall with diffuse s, p and d functions (on H, x2c-TZVPall with a diffuse s). Each electronic state is the lowest found in ωB97X-D3(BJ), and the other methods start from it. Open shells are unrestricted, and so is a singlet where that was found to lower it. The main method is ωB97M-V, whose VV10 term is added after convergence, and B2GP-PLYP is a double hybrid. Each species has the spin that is lowest in ωB97M-V, unless all three other functionals put another lower. PBE0, and r²SCAN more so, tend to spread a hole or an extra electron too widely, which makes such ions too stable. An anion counts only if it holds its electron, in ωB97M-V and at its own structure, since the energy of one that doesn't depends on the basis.", "CCSD(T)": "On BHandHLYP's determinant of the same state, in x2c-QZVPPall with diffuse s to f functions (on H, x2c-TZVPPall with diffuse s and p). The empty orbitals are cut to the natural ones with fillings over about 10⁻⁴, and MP2 adds the rest. The valence is correlated, with the outer core of groups 1 to 12 and the filled d shell of groups 13 and 14. It isn't extrapolated to a complete basis.", "shared_terms": "Every method's value includes the same spin–orbit shift, from two-component X2C with Boettger's screening, in a split-valence basis, with 30% exact and 70% non-collinear Slater exchange, whose spin part is scaled where a transition metal's spin would otherwise change. In tests that scaling itself lowered a state by up to 0.14 eV (2% of an ionisation energy), and which states had it isn't recorded. The shift can also miss much of a degenerate level's lowering, which matters most in small radicals of heavy metals. Adiabatic values and thresholds are for 0 K, with the same unscaled zero-point energies. Vertical ones have none. An affinity is positive where the anion lies below the neutral."}, "checks_against_measurements": ["On 24 measured vertical ionisation energies of transition metals' compounds (d⁰ and d¹⁰ halides and oxides, metallocenes and two carbonyls), ωB97M-V is off by a mean of 0.22 eV (2.3%), which passes the limit of 5% that was set beforehand, as do its trends. It had no case like this one, so this counts as unchecked.", "On 23 measured adiabatic ionisation energies of transition metals' compounds (small oxides, carbonyls, Cp compounds and three monofluorides), ωB97M-V is off by a mean of 0.22 eV (2.9%), which passes the limit of 5% that was set beforehand, as do its trends. It had no case like this one, so this counts as unchecked.", "On 36 measured adiabatic electron affinities of transition metals' compounds (mostly oxides and carbonyls, with only two halides), ωB97M-V is off by a mean of 0.20 eV (9.8%), which passes the limit of 12% that was set beforehand, as do its trends. It had no case like this one, so this counts as unchecked.", "On 14 measured vertical detachment energies (two thirds of them of metal halides' closed-shell anions), ωB97M-V is off by a mean of 0.13 eV (2.7%), but that is too few to judge. It gave no value for 1 more. Its mean signed error is -2.0%, and its largest is 0.22 eV. Its differences between related molecules are 17% off, and 5 of the 5 that are clearly not zero have the right sign. The other methods' mean errors are PBE0-D3(BJ) 11.1% on 14, r²SCAN-D4 15.0% on 14, B2GP-PLYP-D3(BJ) 5.4% on 14, CCSD(T) 1.2% on 14.", "On 16 measured thresholds of dissociative ionisation (of halomethanes, three hydrides and three carbonyls), ωB97M-V is off by a mean of 0.25 eV (2.1%), which passes the limit of 3% that was set beforehand, as do its trends. It had no case like this one, so this counts as unchecked.", "Vertical affinities and the other thresholds have no check of their own."], "check_of_the_search": "120 of these molecules, of up to 25 atoms, were drawn at random and calculated again from other starts, with twice the search. Of 63 main-group ones, 59 kept their ionisation energies and adiabatic affinity within 0.05 eV (about 0.5% of an ionisation energy), and in 1 a value changed by over 0.2 eV or only one search found the ion. Of 57 with a transition metal, 54 kept their ionisation energies and adiabatic affinity within 0.05 eV (about 0.5% of an ionisation energy), and in none a value changed by over 0.2 eV or only one search found the ion.", "check_in_a_second_code": "Psi4 1.11 repeated ωB97M-V's single points for 56 small molecules drawn at random, from its own first guess and with no search for the electronic state. Of 99 adiabatic ionisation energies and affinities, 88 agree within 0.02 eV (about 0.2% of an ionisation energy, or 1% of an affinity), and 9 differ by over 0.1 eV. In 8 of those Psi4's total energies are the higher, as they would be if it stopped in a higher state. The median difference is 0.3 meV. ", "doubts": ["Some of these results are doubtful; see the notes after them."], "ionisation": {"vertical_ionisation_energy": {"eV": {"ωB97M-V": 10.08, "PBE0-D3(BJ)": 9.88, "r²SCAN-D4": 9.71, "B2GP-PLYP-D3(BJ)": 10.39, "CCSD(T)": 9.91}, "agreement": "They agree on its sign, and span 0.68 eV (7% of ωB97M-V's).", "of_which_eV": {"spin–orbit": 0.13}}, "adiabatic_ionisation_energy": {"eV": {"ωB97M-V": 9.93, "PBE0-D3(BJ)": 9.7, "r²SCAN-D4": 9.54, "B2GP-PLYP-D3(BJ)": 9.72, "CCSD(T)": 9.8}, "agreement": "They agree on its sign, and span 0.39 eV (4% of ωB97M-V's).", "of_which_eV": {"zero-point": 0.01, "spin–orbit": 0.1}}, "the_ion's_relaxation_from_the_neutral's_structure_in_ωB97M-V_eV": -0.14, "the_orbital_that_is_emptied_in_ωB97M-V": {"percent_on": {"Re 5d": 65, "Re 6s": 25, "O 2p": 9}, "rms_radius_Å": 1.3, "without_that_electron_it_is_a": "doublet"}}, "attachment": {"vertical_electron_affinity": {"eV": {"ωB97M-V": 2.27, "PBE0-D3(BJ)": 2.23, "r²SCAN-D4": 2.12, "B2GP-PLYP-D3(BJ)": 2.01, "CCSD(T)": 2.08}, "agreement": "They agree on its sign, and span 0.26 eV (11% of ωB97M-V's).", "of_which_eV": {"spin–orbit": -0.08}}, "adiabatic_electron_affinity": {"eV": {"ωB97M-V": 2.53, "PBE0-D3(BJ)": 2.46, "r²SCAN-D4": 2.38, "B2GP-PLYP-D3(BJ)": 2.29, "CCSD(T)": 2.39}, "agreement": "They agree on its sign, and span 0.24 eV (9% of ωB97M-V's).", "of_which_eV": {"zero-point": 0.02, "spin–orbit": -0.09}}, "anion's_vertical_detachment_energy": {"eV": {"ωB97M-V": 2.78, "PBE0-D3(BJ)": 2.68, "r²SCAN-D4": 2.49, "B2GP-PLYP-D3(BJ)": 2.56, "CCSD(T)": 2.61}, "agreement": "They agree on its sign, and span 0.29 eV (10% of ωB97M-V's).", "of_which_eV": {"spin–orbit": -0.15}}, "the_ion's_relaxation_from_the_neutral's_structure_in_ωB97M-V_eV": -0.25, "the_extra_electron's_orbital_in_the_relaxed_anion_in_ωB97M-V": {"percent_on": {"Re 5d": 69, "O 2p": 16, "Cl 3p": 9}, "rms_radius_Å": 1.5, "note": "One of the two states is a broken-symmetry singlet, which can make this orbital too local.", "without_that_electron_it_is_a": "singlet"}}, "breaking": {"a_threshold_is": "The least energy that an electron has to bring, for two parts at rest in their lowest forms. An ion can appear later than that, since no barrier or rate of breaking is calculated, and attachment happens only at the molecule's resonances, which aren't calculated either. A negative threshold means that the step gives out energy. To break a bond into neutrals or an ion pair, an electron usually has to excite the molecule first, which can take several eV more than the energy given. Only the breaks that are listed were calculated, and another, such as one within a ligand or the loss of H2 or HX, may need less.", "breaks": [{"parts": [{"species": "ReOCl", "name": "chlorooxorhenium", "spins": {"ReOCl": "triplet", "ReOCl⁺": "quartet", "ReOCl⁻": "doublet"}, "in_ωB97M-V_eV": {"adiabatic ionisation energy": 9.1, "adiabatic electron affinity": 2.13}}, {"species": "O", "name": "oxygen atom", "spins": {"O": "triplet", "O⁺": "quartet", "O⁻": "doublet"}, "in_ωB97M-V_eV": {"adiabatic ionisation energy": 13.79, "adiabatic electron affinity": 1.47}}], "thresholds": [{"bond dissociation energy at 0 K": "ReO2Cl → ReOCl + O", "eV": {"ωB97M-V": 6.59, "PBE0-D3(BJ)": 6.62, "r²SCAN-D4": 7.01, "B2GP-PLYP-D3(BJ)": 7.02, "CCSD(T)": 6.84}, "agreement": "They agree on its sign, and span 0.43 eV (7% of ωB97M-V's).", "of_which_eV": {"zero-point": -0.1, "spin–orbit": -0.16}}, {"dissociative ionisation": "e⁻ + ReO2Cl → ReOCl⁺ + O + 2 e⁻", "eV": {"ωB97M-V": 15.69, "PBE0-D3(BJ)": 15.51, "r²SCAN-D4": 15.85, "B2GP-PLYP-D3(BJ)": 16.08, "CCSD(T)": 15.8}, "agreement": "They agree on its sign, and span 0.57 eV (4% of ωB97M-V's).", "of_which_eV": {"zero-point": -0.09, "spin–orbit": 0.1}, "dissociation_energy_of_ReO2Cl⁺_into_these_in_ωB97M-V_eV": 5.76}, {"dissociative ionisation": "e⁻ + ReO2Cl → ReOCl + O⁺ + 2 e⁻", "eV": {"ωB97M-V": 20.38, "PBE0-D3(BJ)": 20.45, "r²SCAN-D4": 20.69, "B2GP-PLYP-D3(BJ)": 20.67, "CCSD(T)": 20.34}, "agreement": "They agree on its sign, and span 0.35 eV (2% of ωB97M-V's).", "of_which_eV": {"zero-point": -0.1, "spin–orbit": -0.16}, "dissociation_energy_of_ReO2Cl⁺_into_these_in_ωB97M-V_eV": 10.45}, {"dissociative attachment": "e⁻ + ReO2Cl → ReOCl⁻ + O", "eV": {"ωB97M-V": 4.46, "PBE0-D3(BJ)": 4.63, "r²SCAN-D4": 5.07, "B2GP-PLYP-D3(BJ)": 4.88, "CCSD(T)": 4.62}, "agreement": "They agree on its sign, and span 0.61 eV (14% of ωB97M-V's).", "of_which_eV": {"zero-point": -0.11, "spin–orbit": -0.23}, "dissociation_energy_of_ReO2Cl⁻_into_these_in_ωB97M-V_eV": 6.99}, {"dissociative attachment": "e⁻ + ReO2Cl → ReOCl + O⁻", "eV": {"ωB97M-V": 5.12, "PBE0-D3(BJ)": 5.25, "r²SCAN-D4": 5.52, "B2GP-PLYP-D3(BJ)": 5.65, "CCSD(T)": 5.45}, "agreement": "They agree on its sign, and span 0.53 eV (10% of ωB97M-V's).", "of_which_eV": {"zero-point": -0.1, "spin–orbit": -0.16}, "dissociation_energy_of_ReO2Cl⁻_into_these_in_ωB97M-V_eV": 7.65}, {"ion pair": "e⁻ + ReO2Cl → ReOCl⁺ + O⁻ + e⁻", "eV": {"ωB97M-V": 14.22, "PBE0-D3(BJ)": 14.14, "r²SCAN-D4": 14.36, "B2GP-PLYP-D3(BJ)": 14.7, "CCSD(T)": 14.41}, "agreement": "They agree on its sign, and span 0.56 eV (4% of ωB97M-V's).", "of_which_eV": {"zero-point": -0.09, "spin–orbit": 0.1}}]}, {"parts": [{"species": "ReO2", "name": "rhenium dioxide", "spins": {"ReO2": "quartet", "ReO2⁺": "triplet", "ReO2⁻": "triplet"}, "in_ωB97M-V_eV": {"adiabatic ionisation energy": 9.34, "adiabatic electron affinity": 2.61}}, {"species": "Cl", "name": "chlorine atom", "spins": {"Cl": "doublet", "Cl⁺": "triplet", "Cl⁻": "singlet"}, "in_ωB97M-V_eV": {"adiabatic ionisation energy": 12.99, "adiabatic electron affinity": 3.59}}], "thresholds": [{"bond dissociation energy at 0 K": "ReO2Cl → ReO2 + Cl", "eV": {"ωB97M-V": 4.78, "PBE0-D3(BJ)": 4.67, "r²SCAN-D4": 4.8, "B2GP-PLYP-D3(BJ)": 4.94, "CCSD(T)": 4.77}, "agreement": "They agree on its sign, and span 0.27 eV (6% of ωB97M-V's).", "of_which_eV": {"zero-point": -0.06, "spin–orbit": 0.04}}, {"dissociative ionisation": "e⁻ + ReO2Cl → ReO2⁺ + Cl + 2 e⁻", "eV": {"ωB97M-V": 14.12, "PBE0-D3(BJ)": 13.97, "r²SCAN-D4": 13.98, "B2GP-PLYP-D3(BJ)": 13.9, "CCSD(T)": 13.95}, "agreement": "They agree on its sign, and span 0.22 eV (2% of ωB97M-V's).", "of_which_eV": {"zero-point": -0.04, "spin–orbit": 0.0}, "dissociation_energy_of_ReO2Cl⁺_into_these_in_ωB97M-V_eV": 4.2}, {"dissociative ionisation": "e⁻ + ReO2Cl → ReO2 + Cl⁺ + 2 e⁻", "eV": {"ωB97M-V": 17.77, "PBE0-D3(BJ)": 17.64, "r²SCAN-D4": 17.83, "B2GP-PLYP-D3(BJ)": 17.83, "CCSD(T)": 17.67}, "agreement": "They agree on its sign, and span 0.19 eV (1% of ωB97M-V's).", "of_which_eV": {"zero-point": -0.06, "spin–orbit": 0.06}, "dissociation_energy_of_ReO2Cl⁺_into_these_in_ωB97M-V_eV": 7.84}, {"dissociative attachment": "e⁻ + ReO2Cl → ReO2⁻ + Cl", "eV": {"ωB97M-V": 2.17, "PBE0-D3(BJ)": 2.31, "r²SCAN-D4": 2.52, "B2GP-PLYP-D3(BJ)": 2.49, "CCSD(T)": 2.3}, "agreement": "They agree on its sign, and span 0.35 eV (16% of ωB97M-V's).", "of_which_eV": {"zero-point": -0.07, "spin–orbit": -0.01}, "dissociation_energy_of_ReO2Cl⁻_into_these_in_ωB97M-V_eV": 4.7}, {"dissociative attachment": "e⁻ + ReO2Cl → ReO2 + Cl⁻", "eV": {"ωB97M-V": 1.2, "PBE0-D3(BJ)": 1.15, "r²SCAN-D4": 1.23, "B2GP-PLYP-D3(BJ)": 1.43, "CCSD(T)": 1.24}, "agreement": "They agree on its sign, and span 0.28 eV (23% of ωB97M-V's).", "of_which_eV": {"zero-point": -0.06, "spin–orbit": 0.08}, "dissociation_energy_of_ReO2Cl⁻_into_these_in_ωB97M-V_eV": 3.72}, {"ion pair": "e⁻ + ReO2Cl → ReO2⁺ + Cl⁻ + e⁻", "eV": {"ωB97M-V": 10.54, "PBE0-D3(BJ)": 10.45, "r²SCAN-D4": 10.41, "B2GP-PLYP-D3(BJ)": 10.39, "CCSD(T)": 10.43}, "agreement": "They agree on its sign, and span 0.15 eV (1% of ωB97M-V's).", "of_which_eV": {"zero-point": -0.04, "spin–orbit": 0.04}}]}], "notes": ["In ωB97M-V the lowest dissociative ionisation here is e⁻ + ReO2Cl → ReO2⁺ + Cl + 2 e⁻, at 14.12 eV. It's the lowest in the other methods too.", "In ωB97M-V the lowest dissociative attachment here is e⁻ + ReO2Cl → ReO2 + Cl⁻, at 1.20 eV. It's the lowest in the other methods too."]}, "structures": [{"species": "ReO2Cl", "spin": "singlet", "spins_relaxed": ["singlet", "triplet"], "electronic_energies_of_other_low_spins_over_this_one_eV": {"triplet": {"ωB97M-V": 0.4, "PBE0-D3(BJ)": 0.28, "r²SCAN-D4": 0.31, "B2GP-PLYP-D3(BJ)": 0.48}}, "starts_relaxed": {"by the learned potential": 34, "by DFT": 10}, "in_ωB97X-D3(BJ)": {"parts": [{"part": "Re", "count": 1, "Hirshfeld_charge_e": 0.58}, {"part": "O", "count": 2, "distances_Å": {"Re–O": 1.675}, "Hirshfeld_charge_e": -0.26}, {"part": "Cl", "count": 1, "distances_Å": {"Re–Cl": 2.209}, "Hirshfeld_charge_e": -0.07}], "angles_degrees": {"Cl–Re–O": [123], "O–Re–O": [114]}, "zero_point_energy_eV": 0.2, "harmonic_wavenumbers_cm⁻¹": "113 165 320 461 1046 1116", "atoms_Å": "Re 0.000 0.000 0.000; O 0.298 -1.647 0.062; O -1.536 0.396 -0.538; Cl 1.500 1.517 0.573"}}, {"species": "ReO2Cl⁺", "spin": "doublet", "⟨S²⟩_in_ωB97M-V": 0.75, "starts_relaxed": {"by the learned potential": 20, "by DFT": 8}, "in_ωB97X-D3(BJ)": {"parts": [{"part": "Re", "count": 1, "Hirshfeld_charge_e": 1.07, "Hirshfeld_spin": 0.9}, {"part": "O", "count": 2, "distances_Å": {"Re–O": 1.654}, "Hirshfeld_charge_e": -0.11, "Hirshfeld_spin": 0.03}, {"part": "Cl", "count": 1, "distances_Å": {"Re–Cl": 2.161}, "Hirshfeld_charge_e": 0.14, "Hirshfeld_spin": 0.03}], "angles_degrees": {"Cl–Re–O": [116], "O–Re–O": [110]}, "zero_point_energy_eV": 0.214, "harmonic_wavenumbers_cm⁻¹": "149 191 356 507 1093 1148", "atoms_Å": "Re 0.000 0.000 0.000; O 0.457 -1.552 -0.344; O -1.306 0.427 -0.921; Cl 1.591 1.456 0.124"}}, {"species": "ReO2Cl⁻", "spin": "doublet", "⟨S²⟩_in_ωB97M-V": 0.75, "spins_relaxed": ["doublet", "quartet"], "starts_relaxed": {"by the learned potential": 24, "by DFT": 9}, "in_ωB97X-D3(BJ)": {"parts": [{"part": "Re", "count": 1, "Hirshfeld_charge_e": 0.18, "Hirshfeld_spin": 0.82}, {"part": "O", "count": 2, "distances_Å": {"Re–O": 1.712}, "Hirshfeld_charge_e": -0.43, "Hirshfeld_spin": 0.04}, {"part": "Cl", "count": 1, "distances_Å": {"Re–Cl": 2.308}, "Hirshfeld_charge_e": -0.32, "Hirshfeld_spin": 0.1}], "angles_degrees": {"Cl–Re–O": [118], "O–Re–O": [124]}, "zero_point_energy_eV": 0.182, "harmonic_wavenumbers_cm⁻¹": "149 169 272 381 938 1032", "atoms_Å": "Re 0.000 0.000 0.000; O 0.426 -1.655 0.110; O -1.528 0.556 -0.534; Cl 1.577 1.572 0.607"}}], "notes_on_the_results": {"doubts": ["CCSD(T) is unsure, since its triples move it by 0.70 eV for e⁻ + ReO2Cl → ReOCl + O⁺ + 2 e⁻ (and over 0.6 eV for 2 more thresholds).", "The singlet of ReO2⁺ lies too close to its triplet to be sure of its spin.", "In the reference determinant of B2GP-PLYP-D3(BJ), ReO2Cl⁺ at the neutral's structure is a mixture of spins (⟨S²⟩ is 1.11, against 0.75 for a pure doublet), which makes B2GP-PLYP-D3(BJ) less sure.", "In ωB97M-V, ReO2Cl at the anion's structure is a mixture of spins (⟨S²⟩ is 0.37, against 0.00 for a pure singlet), and no energy is corrected for that."]}, "run_times": ["search over shapes, conformers and spins, with the learned potential OrbMol-v2, 3 runs (3 to 4 atoms): 13 to 27 s each on 4 vCPUs (AMD EPYC).", "ωB97X-D3(BJ) relaxations of a neutral species, with its vibrations, and its single points in four functionals and with spin–orbit coupling, and its ions at that structure, its Hartree–Fock orbitals and its dipole in small fields, in PySCF, 5 runs (1 to 4 atoms): 20 to 981 s each on 4 vCPUs (AMD EPYC).", "CCSD(T) in a quadruple-zeta basis, in PySCF, 6 runs (4 atoms): 105 to 595 s each on 16 vCPUs (AMD EPYC, Intel Xeon).", "search over the ions' shapes, conformers and spins, with the learned potential OrbMol-v2, 3 runs (3 to 4 atoms): 18 to 43 s each on 4 vCPUs (AMD EPYC).", "ωB97X-D3(BJ) relaxations of a cation, with its vibrations, and its single points in four functionals and with spin–orbit coupling, in PySCF, 5 runs (1 to 4 atoms): 7 to 570 s each on 4 vCPUs (AMD EPYC, Intel Xeon).", "ωB97X-D3(BJ) relaxations of an anion, with its vibrations, and its single points in four functionals and with spin–orbit coupling, in PySCF, 5 runs (1 to 4 atoms): 10 to 819 s each on 4 vCPUs (AMD EPYC, Intel Xeon).", "CCSD(T) in a quadruple-zeta basis, in PySCF, 12 runs (3 atoms): 143 to 492 s each on 8 vCPUs (AMD EPYC, Intel Xeon).", "CCSD(T) in a quadruple-zeta basis, in PySCF, 6 runs (1 atoms): 5 to 10 s each on 4 vCPUs (AMD EPYC).", "a repeat of a neutral's Hartree–Fock orbitals, in PySCF (4 atoms): 25 s on 16 vCPUs (AMD EPYC).", "a repeat of two charges' ωB97M-V single points, for the orbital between them, in PySCF (4 atoms): 79 s on 4 vCPUs (AMD EPYC)."]}